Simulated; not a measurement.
{"material": "amorphous Sn₃₈Ga₃₃Zn₂₉ oxide", "family": "amorphous oxide semiconductors", "design": {"base": "Ga", "second": "Sn", "second_percent": 38, "third": "Zn", "third_percent": 29, "fourth": null, "fourth_percent": 0}, "nominal_atomic_percent": {"Ga": 12.97, "O": 60.71, "Sn": 14.93, "Zn": 11.39}, "method": "One cell of this glass, which learned potentials quenched from the melt and DFT then relaxed. One cell's values scatter about the glass's. Springs kept the hot anions from pairing. So fast a quench leaves more disorder than a real glass has, and the composition may really crystallise or unmix. VASP then calculated the cells in r²SCAN+rVV10 at one k-point, without spin. A cell counts as relaxed if no force is over 0.15 eV/Å. A learned potential proposes how the ions follow a strain or a field, and directions in which it slides are pinned. That can leave one cell's modulus a fifth too high. The moduli are Voigt's averages, an upper bound. Neighbours are counted within 1.32 times the cation's usual distance to its three nearest anions, and their means are over the cations. The mean bond length averages each kind of bond's median. The formation energy is from the elements' crystals and molecules, whose runs had their own cutoff and k-meshes, with no correction. The electrons' responses are plain r²SCAN's. ε∞ is from our DFT code, by perturbation theory on a 3×3×3 mesh, with the cells as VASP had relaxed them. The ions' part of κ is VASP's, with Born charges from a finite field at one k-point. The spectrum is VASP's, of independent electrons on a 3×3×3 mesh, with the empty bands raised by HSE06's shift. Tauc's line is fitted where α is 30,000 to 200,000 per cm, and no gap is given where it ends well below the cells' lowest transitions. The index is at 633 nm, from our DFT code's ε∞, with that spectrum's dispersion.", "check_against_measurements": {"summary": "Against measurements on dense films and bulk glasses of oxides and oxynitrides, this method's mean error, and its root-mean-square error in a change, were: density 1% low and 5% (45 cases); Young's modulus 18% low and 21% (29 cases); index 1% high and 3% (34 cases); dielectric constant κ 3% low and 37% (76 cases); Tauc gap 13% low and 23% (31 cases, and 1 with no value). Over amorphous materials of all sorts, they were 1% high and 2% for 50 bond lengths, and 1% high and 13% for 53 coordination numbers. No formation energy or thermal conductivity was compared. Those cases had ε∞ from VASP's finite field at one k-point, so the index and κ with our DFT code's ε∞ haven't been compared with measurements.", "properties": {"density": {"bar": "met", "least_change_taken_as_resolved": "12%"}, "Young's modulus": {"bar": "missed, with an error in a change of 21% (23% among films), against a bar of 11% and 64% for predicting no change", "least_change_taken_as_resolved": "26%"}, "refractive index": {"bar": "missed, with an error in a change of 4.1% among films, against a bar of 3.5% and 19% for predicting no change", "least_change_taken_as_resolved": "7%"}, "dielectric constant κ": {"bar": "missed, with an error in a change of 37% (45% among films), against a bar of 15% and 90% for predicting no change", "least_change_taken_as_resolved": "57%"}, "mean bond length": {"bar": "missed, with an error in a change of 2.7% among films, against a bar of 2% and 22% for predicting no change", "least_change_taken_as_resolved": "4%"}, "mean coordination number": {"bar": "missed, with an error in a change of 13% (15% among films), against a bar of 10% and 69% for predicting no change", "least_change_taken_as_resolved": "17%"}}}, "atoms_in_the_cell": {"Ga": 14, "O": 63, "Sn": 15, "Zn": 12}, "density_g_per_cm3": 5.873, "youngs_modulus_gpa": 116.137, "mean_coordination": 4.976, "mean_bond_length_angstrom": 1.989, "formation_energy_ev_per_atom": -1.786, "static_dielectric_constant": 12.64, "refractive_index": 2.048, "bulk_modulus_gpa": 104.946, "shear_modulus_gpa": 44.14, "electronic_dielectric_constant": 4.013, "hse06_gap_between_levels_at_gamma_ev": 2.589, "failures": [], "structure_from_the_learned_potential": {"cubic_cell_side_angstrom": 10.898, "positions_angstrom": {"Ga": [[4.757, 8.837, 4.958], [9.069, 7.201, 2.423], [9.457, 2.749, 10.042], [5.837, 8.515, 2.204], [3.561, 4.909, 0.278], [2.55, 7.344, 5.77], [9.487, 4.771, 7.637], [6.317, 5.322, 1.18], [7.024, 6.328, 8.672], [9.39, 2.06, 2.113], [0.733, 8.434, 1.12], [3.009, 10.296, 7.355], [8.762, 1.522, 4.931], [5.164, 7.335, 10.299]], "O": [[10.404, 9.468, 5.425], [10.484, 6.943, 0.817], [2.895, 8.516, 4.263], [4.357, 7.404, 6.138], [8.807, 8.615, 7.296], [5.361, 1.233, 0.147], [7.039, 2.108, 5.784], [8.375, 1.202, 9.626], [1.928, 5.457, 10.13], [10.199, 0.626, 0.919], [8.545, 3.503, 8.526], [0.613, 7.028, 6.02], [0.149, 3.117, 2.153], [0.241, 1.963, 9.283], [7.998, 10.701, 4.561], [1.283, 9.593, 10.717], [1.255, 3.162, 5.272], [10.659, 4.188, 10.519], [6.096, 7.921, 8.748], [5.158, 9.876, 3.351], [8.638, 7.174, 4.276], [2.666, 5.707, 7.148], [1.782, 0.294, 3.857], [5.198, 8.957, 0.523], [2.236, 5.429, 1.752], [3.193, 0.257, 1.367], [2.962, 3.103, 8.191], [8.965, 9.069, 10.378], [4.5, 10.182, 6.306], [7.702, 8.554, 2.039], [8.429, 2.976, 3.651], [2.117, 8.649, 7.288], [7.778, 0.627, 1.899], [6.788, 6.244, 10.547], [3.433, 7.967, 9.816], [3.063, 2.803, 2.981], [2.396, 5.874, 4.499], [6.257, 5.308, 7.329], [2.481, 8.352, 1.711], [1.899, 0.726, 6.799], [5.14, 3.922, 1.094], [2.798, 3.147, 0.094], [3.61, 10.677, 9.105], [6.768, 10.874, 8.097], [10.576, 10.308, 8.362], [10.238, 1.21, 3.718], [7.794, 5.69, 2.205], [9.675, 4.792, 5.761], [10.308, 9.012, 2.358], [5.13, 7.288, 3.424], [8.827, 6.209, 8.546], [0.401, 4.408, 7.763], [5.766, 2.615, 8.39], [0.361, 7.46, 8.852], [5.551, 1.947, 3.131], [6.589, 4.923, 4.595], [4.299, 3.457, 5.948], [6.551, 8.411, 5.654], [4.402, 5.459, 9.464], [4.586, 6.382, 1.091], [9.318, 1.511, 6.686], [10.249, 5.656, 3.011], [8.504, 3.016, 0.745]], "Sn": [[1.457, 3.584, 9.425], [10.878, 8.628, 7.239], [7.567, 1.854, 7.772], [4.111, 2.133, 1.434], [8.447, 8.89, 5.334], [5.758, 3.121, 4.673], [3.324, 9.714, 10.88], [4.616, 4.242, 7.879], [3.218, 6.816, 2.875], [0.324, 4.99, 1.371], [1.284, 2.173, 3.508], [8.567, 4.983, 4.042], [8.866, 10.034, 1.19], [2.246, 6.842, 8.736], [0.948, 5.053, 5.849]], "Zn": [[9.644, 7.274, 9.921], [0.132, 10.255, 3.843], [6.544, 0.312, 3.388], [5.921, 6.418, 5.677], [0.118, 1.057, 7.387], [7.121, 1.76, 0.318], [5.097, 0.975, 9.143], [8.515, 10.076, 8.745], [2.724, 2.364, 6.371], [3.117, 10.133, 3.05], [0.21, 0.162, 10.129], [5.892, 9.262, 7.414]]}}, "structure_relaxed_by_dft": {"cubic_cell_side_angstrom": 10.875, "positions_angstrom": {"Ga": [[4.742, 8.832, 4.954], [9.084, 7.19, 2.427], [9.429, 2.753, 10.022], [5.832, 8.475, 2.2], [3.568, 4.901, 0.28], [2.533, 7.34, 5.762], [9.473, 4.75, 7.612], [6.343, 5.292, 1.167], [7.009, 6.306, 8.634], [9.362, 2.055, 2.104], [0.735, 8.414, 1.109], [2.991, 10.276, 7.346], [8.738, 1.523, 4.916], [5.171, 7.323, 10.277]], "O": [[10.387, 9.427, 5.422], [10.454, 6.918, 0.827], [2.879, 8.497, 4.252], [4.34, 7.402, 6.153], [8.77, 8.597, 7.294], [5.334, 1.236, 0.132], [7.001, 2.096, 5.756], [8.351, 1.192, 9.611], [1.935, 5.444, 10.113], [10.188, 0.622, 0.932], [8.507, 3.503, 8.512], [0.609, 6.995, 6.039], [0.163, 3.098, 2.128], [0.232, 1.96, 9.265], [7.983, 10.67, 4.552], [1.284, 9.575, 10.685], [1.242, 3.142, 5.26], [10.634, 4.195, 10.493], [6.098, 7.913, 8.727], [5.14, 9.846, 3.337], [8.631, 7.147, 4.284], [2.69, 5.663, 7.156], [1.792, 0.289, 3.872], [5.198, 8.95, 0.521], [2.242, 5.419, 1.756], [3.175, 0.264, 1.36], [2.964, 3.075, 8.182], [8.94, 9.047, 10.36], [4.484, 10.182, 6.29], [7.695, 8.532, 2.048], [8.421, 2.974, 3.636], [2.102, 8.63, 7.28], [7.758, 0.631, 1.892], [6.814, 6.227, 10.519], [3.433, 7.955, 9.792], [3.055, 2.8, 2.988], [2.39, 5.857, 4.491], [6.235, 5.303, 7.283], [2.488, 8.328, 1.7], [1.88, 0.723, 6.774], [5.134, 3.91, 1.106], [2.783, 3.135, 0.104], [3.584, 10.671, 9.09], [6.731, 10.87, 8.069], [10.549, 10.294, 8.34], [10.22, 1.194, 3.711], [7.816, 5.677, 2.195], [9.659, 4.765, 5.739], [10.293, 8.984, 2.363], [5.131, 7.251, 3.445], [8.818, 6.204, 8.497], [0.413, 4.391, 7.742], [5.742, 2.645, 8.358], [0.355, 7.437, 8.855], [5.529, 1.928, 3.112], [6.572, 4.912, 4.56], [4.272, 3.467, 5.91], [6.531, 8.397, 5.636], [4.418, 5.451, 9.457], [4.607, 6.38, 1.103], [9.29, 1.53, 6.673], [10.269, 5.625, 3.037], [8.467, 3.03, 0.744]], "Sn": [[1.459, 3.569, 9.406], [10.84, 8.606, 7.247], [7.531, 1.862, 7.749], [4.098, 2.129, 1.432], [8.429, 8.866, 5.329], [5.731, 3.118, 4.642], [3.323, 9.697, 10.857], [4.575, 4.268, 7.836], [3.223, 6.8, 2.872], [0.332, 4.974, 1.371], [1.276, 2.158, 3.501], [8.557, 4.974, 4.03], [8.848, 10.013, 1.194], [2.241, 6.832, 8.719], [0.952, 5.03, 5.83]], "Zn": [[9.596, 7.238, 9.912], [0.145, 10.218, 3.847], [6.526, 0.304, 3.386], [5.897, 6.417, 5.625], [0.11, 1.071, 7.368], [7.096, 1.75, 0.306], [5.052, 1.012, 9.102], [8.476, 10.068, 8.736], [2.73, 2.345, 6.35], [3.115, 10.119, 3.043], [0.201, 0.164, 10.106], [5.869, 9.247, 7.403]]}}, "run_times": ["r²SCAN response to a field in our DFT code, 4 runs (97 to 104 atoms): 27 to 31 s each on one H100."]}